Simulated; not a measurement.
{"material": "amorphous SiO₂/largely crystalline HfO₂ with an oxide layer of 50% Ba and 50% W", "family": "dipole layers between amorphous silica and largely crystalline hafnia", "design": {"dopant": "Ba", "codopant": "W", "share": 50}, "added_cations_1e14_per_cm2": {"Ba": 3.63, "W": 3.63}, "method": "Learned potentials made this structure. NEP89 quenched the two films, and PET-MAD relaxed them, and then, with every mass set to 25 u, melted the middle of the stack at 5000 K, held it at 3200 K for 4.5 ps, cooled it to 1400 K in 9 ps and then to 100 K, and relaxed it. r²SCAN at 500 eV (PAW, Γ point, dipole correction) then relaxed it for up to 12 steps, towards 0.12 eV/Å. Atoms tagged 0 stayed where the potentials put them, and those tagged 2 moved as one body. The undoped stacks' and crystalline oxides' values were calculated beforehand in the DFT code, with the same PAW files. A threshold shift is the vacuum step of a blank, which is the same stack with a layer of HfO₂, less this stack's.", "check_against_measurements": "This method missed its check: for six elements, differences between mean shifts were 0.32 V off, where 0.25 was allowed and predicting no change gives 0.44. That supports a large change's direction, and not its size. The other quantities are unchecked. No measured shift was compared for Ba. No measured shift was compared for W.", "limits": "There is no silicon channel, gate metal or fixed charge, and the layer was put at the interface by hand. The potentials have no explicit long-range electrostatics. PET-MAD's energies favour large dipoles more than r²SCAN's do, so it probably exaggerates differences between layers. The slab's free faces can set its gap. The melt's height is fixed by an assumed volume for each oxide, which the added thickness mostly repeats.", "note": "This is one small glass. Its step scatters from glass to glass by 0.6 to 1.2 V, depending on the layer, so only the mean of many is a prediction. A state's shares are as the DFT code divides it among the atoms, and another division would give other shares.", "zero_of_the_shifts": "The blank only adds HfO₂ to HfO₂, which should shift nothing, yet its vacuum step lies 0.26 ± 0.05 V from that of the stack with no layer, for an unknown cause. So the zero of these shifts is unsure by about that much, and those from the blank were mostly more negative than the measured ones.", "threshold_shift_of_all_cells_V": {"mean": -0.804, "standard_error": 0.086, "cells": 128, "mean_from_the_stack_with_no_layer": -0.54}, "r2SCAN": {"vacuum_step_hafnia_less_silica_eV": -1.285, "slab_gap_eV": 3.538, "highest_filled_state_shares": {"O": 0.95, "Si": 0.01, "Hf": 0.04, "W": 0.0, "Ba": 0.0}, "lowest_empty_state_shares": {"O": 0.4, "Si": 0.01, "Hf": 0.08, "W": 0.51, "Ba": 0.01}, "threshold_shift_V": -0.41, "largest_force_left_eV_per_angstrom": 0.078, "dopants": {"Ba": {"effective_coordination_number": 6.18, "oxygen_bond_angstrom": 2.73, "share_of_its_oxygens_on_Si": 0.2, "share_of_its_oxygens_on_Hf": 0.56}, "W": {"effective_coordination_number": 4.22, "oxygen_bond_angstrom": 1.807, "share_of_its_oxygens_on_Si": 0.11, "share_of_its_oxygens_on_Hf": 0.56}}, "Si_O_Si_bridges": 45, "oxygens_on_one_Si": 6, "O_O_bonds": 0}, "structure_from_the_learned_potentials": {"cell_angstrom": [10.5, 10.5, 30.0], "elements": "O O O O O Si Si O O O O O O O Si O O Si O O O Si Si Si Si O O Si O O O Si O Si O O O O O O O Si O O O Si O Si O O Si Si O O Si O Si O O Si Si O O O Si O Si O O Si O Si O O O O Hf Hf O Hf Hf O O O O O O O O Hf O O Hf Hf O Hf O Hf Hf O O O Hf O Hf Hf O Hf O Hf O O O O Hf O Hf Hf O Hf O Hf O Hf O O O O O O O O O O O O O O O Hf Hf Hf O O O W O O O Ba Ba O Ba O O O W O O W O O W O O Ba O O", "tags": "000100001100000111100001011101001111100100100110101111101101001110011110211212212211111222212122211111211222112122121222111211122212112221212112111111111111111111111111", "positions_angstrom": [[8.595, 2.858, 5.109], [7.49, 2.323, 7.419], [4.572, 2.184, 7.704], [4.464, 6.235, 11.798], [8.938, 7.068, 8.36], [7.246, 3.088, 6.01], [4.482, 1.883, 6.114], [7.182, 4.684, 6.293], [8.343, 1.69, 11.924], [4.766, 0.099, 9.309], [0.291, 10.341, 7.774], [3.583, 8.041, 5.657], [9.866, 8.601, 6.067], [5.073, 6.066, 6.221], [10.054, 2.414, 5.711], [10.077, 4.732, 11.344], [1.955, 5.555, 11.885], [4.728, 1.718, 9.27], [3.318, 2.17, 9.976], [5.875, 2.416, 5.43], [7.478, 7.368, 6.259], [3.532, 6.531, 6.261], [8.811, 2.454, 8.341], [4.202, 7.842, 11.917], [6.568, 6.095, 6.796], [8.611, 3.675, 9.404], [0.982, 1.808, 11.493], [4.254, 2.426, 12.991], [2.935, 6.519, 7.782], [3.396, 4.86, 9.815], [10.207, 0.818, 5.373], [3.209, 9.513, 6.245], [3.898, 3.758, 12.189], [9.902, 8.824, 11.619], [0.128, 9.857, 12.597], [3.391, 1.168, 12.348], [9.004, 1.143, 9.245], [2.65, 5.409, 5.447], [6.499, 6.269, 8.417], [6.031, 2.198, 10.185], [4.184, 0.282, 5.869], [2.167, 3.931, 5.988], [1.004, 5.864, 9.448], [8.343, 9.506, 7.886], [10.048, 2.59, 7.321], [7.611, 6.969, 9.331], [3.84, 2.554, 14.555], [9.527, 10.202, 8.783], [8.043, 6.031, 10.527], [0.786, 3.398, 5.285], [3.454, 5.069, 11.417], [2.398, 1.272, 10.998], [9.878, 9.329, 10.078], [3.872, 8.314, 10.354], [0.634, 5.921, 11.02], [2.064, 4.099, 7.623], [3.504, 9.584, 9.415], [2.297, 10.331, 10.233], [1.741, 9.798, 5.649], [8.582, 4.547, 10.743], [8.673, 8.107, 7.091], [3.147, 9.31, 7.847], [0.143, 7.352, 11.604], [5.697, 8.347, 12.355], [6.919, 8.92, 11.476], [3.262, 2.797, 5.584], [2.335, 5.307, 8.694], [6.974, 8.289, 9.976], [6.586, 10.467, 11.339], [6.763, 1.54, 11.555], [8.368, 8.63, 12.14], [0.245, 10.005, 6.183], [3.992, 2.65, 24.824], [9.261, 0.622, 14.65], [10.465, 2.611, 21.28], [1.55, 2.649, 24.885], [9.669, 0.81, 16.485], [2.7, 4.398, 24.459], [9.2, 7.898, 22.87], [0.915, 9.153, 17.99], [0.111, 6.148, 23.36], [9.24, 9.654, 24.821], [3.03, 2.0, 16.803], [5.174, 1.04, 18.806], [4.524, 8.768, 16.058], [9.658, 3.238, 13.899], [1.24, 1.736, 14.412], [9.24, 2.653, 24.823], [6.798, 2.651, 24.878], [2.698, 0.898, 24.458], [6.479, 0.901, 23.06], [5.152, 6.057, 21.158], [7.946, 4.4, 24.452], [1.931, 1.572, 18.428], [1.55, 9.647, 24.883], [0.113, 2.65, 23.354], [9.202, 0.907, 22.867], [9.127, 3.881, 17.744], [10.066, 1.326, 12.94], [5.224, 9.872, 21.11], [2.672, 5.682, 19.674], [0.06, 6.208, 21.274], [2.699, 7.897, 24.46], [10.064, 5.832, 16.89], [9.577, 4.409, 20.785], [5.361, 6.151, 23.35], [6.475, 4.401, 23.061], [7.946, 7.9, 24.452], [9.46, 9.233, 17.15], [9.268, 7.669, 20.728], [3.952, 0.901, 22.873], [7.728, 5.387, 17.975], [6.799, 6.151, 24.876], [3.992, 9.653, 24.83], [6.489, 5.994, 19.622], [3.95, 7.904, 22.874], [1.415, 5.764, 18.06], [7.949, 0.901, 24.45], [1.228, 0.9, 23.069], [0.114, 9.648, 23.354], [9.174, 6.017, 13.939], [9.488, 1.014, 20.576], [7.537, 0.699, 20.246], [5.362, 2.65, 23.352], [5.228, 7.302, 18.482], [0.407, 2.678, 16.74], [0.141, 4.487, 19.044], [1.226, 4.401, 23.073], [1.552, 6.148, 24.891], [3.995, 6.151, 24.827], [7.81, 7.771, 19.281], [6.8, 9.651, 24.878], [1.796, 4.336, 14.372], [2.775, 2.779, 19.732], [9.197, 4.406, 22.868], [3.948, 4.404, 22.87], [9.24, 6.15, 24.832], [10.058, 9.613, 21.07], [1.227, 7.895, 23.072], [8.775, 7.289, 17.528], [5.361, 9.651, 23.355], [3.873, 4.309, 20.482], [8.302, 2.218, 17.014], [6.477, 7.902, 23.062], [7.256, 4.243, 15.043], [8.403, 4.463, 13.747], [8.077, 5.839, 20.853], [7.65, 4.173, 12.051], [10.419, 7.558, 19.012], [5.477, 3.246, 16.769], [1.274, 6.755, 14.343], [2.281, 10.19, 19.065], [3.325, 8.099, 20.433], [1.884, 7.619, 17.241], [8.511, 3.22, 19.58], [4.832, 5.916, 15.978], [5.417, 7.402, 16.669], [10.426, 0.962, 18.828], [1.137, 0.058, 16.618], [1.954, 3.009, 15.502], [5.309, 2.551, 21.171], [5.828, 2.042, 12.825], [5.766, 0.94, 20.418], [7.173, 7.632, 16.288], [3.106, 8.204, 13.014], [2.988, 10.229, 14.616], [2.252, 4.51, 16.847], [5.308, 4.414, 19.13]]}, "structure_after_r2SCAN": {"cell_angstrom": [10.5, 10.5, 30.0], "elements": "O O O O O Si Si O O O O O O O Si O O Si O O O Si Si Si Si O O Si O O O Si O Si O O O O O O O Si O O O Si O Si O O Si Si O O Si O Si O O Si Si O O O Si O Si O O Si O Si O O O O Hf Hf O Hf Hf O O O O O O O O Hf O O Hf Hf O Hf O Hf Hf O O O Hf O Hf Hf O Hf O Hf O O O O Hf O Hf Hf O Hf O Hf O Hf O O O O O O O O O O O O O O O Hf Hf Hf O O O W O O O Ba Ba O Ba O O O W O O W O O W O O Ba O O", "tags": "000100001100000111100001011101001111100100100110101111101101001110011110211212212211111222212122211111211222112122121222111211122212112221212112111111111111111111111111", "positions_angstrom": [[8.595, 2.858, 5.109], [7.49, 2.323, 7.419], [4.572, 2.184, 7.704], [4.566, 6.144, 11.715], [8.938, 7.068, 8.36], [7.246, 3.088, 6.01], [4.482, 1.883, 6.114], [7.182, 4.684, 6.293], [8.42, 1.631, 11.888], [4.833, 0.059, 9.273], [0.291, 10.341, 7.774], [3.583, 8.041, 5.657], [9.866, 8.601, 6.067], [5.073, 6.066, 6.221], [10.054, 2.414, 5.711], [10.119, 4.685, 11.361], [2.022, 5.482, 11.879], [4.785, 1.679, 9.249], [3.382, 2.123, 9.964], [5.875, 2.416, 5.43], [7.478, 7.368, 6.259], [3.532, 6.531, 6.261], [8.811, 2.454, 8.341], [4.295, 7.747, 11.849], [6.568, 6.095, 6.796], [8.632, 3.67, 9.408], [1.057, 1.774, 11.452], [4.335, 2.349, 12.928], [2.935, 6.519, 7.782], [3.411, 4.813, 9.782], [10.207, 0.818, 5.373], [3.209, 9.513, 6.245], [3.956, 3.7, 12.175], [9.969, 8.764, 11.578], [0.266, 9.792, 12.488], [3.484, 1.092, 12.299], [9.002, 1.14, 9.242], [2.65, 5.409, 5.447], [6.499, 6.269, 8.417], [6.101, 2.145, 10.158], [4.184, 0.282, 5.869], [2.167, 3.931, 5.988], [1.016, 5.838, 9.461], [8.343, 9.506, 7.886], [10.048, 2.59, 7.321], [7.627, 6.938, 9.335], [3.942, 2.415, 14.506], [9.527, 10.202, 8.783], [8.071, 5.999, 10.529], [0.786, 3.398, 5.285], [3.514, 5.0, 11.378], [2.465, 1.216, 10.971], [9.888, 9.291, 10.047], [3.973, 8.262, 10.306], [0.685, 5.865, 11.04], [2.064, 4.099, 7.623], [3.571, 9.545, 9.397], [2.368, 10.271, 10.229], [1.741, 9.798, 5.649], [8.619, 4.522, 10.762], [8.673, 8.107, 7.091], [3.147, 9.31, 7.847], [0.19, 7.292, 11.586], [5.765, 8.27, 12.348], [6.985, 8.877, 11.485], [3.262, 2.797, 5.584], [2.335, 5.307, 8.694], [7.015, 8.264, 9.983], [6.619, 10.417, 11.363], [6.845, 1.49, 11.523], [8.441, 8.598, 12.136], [0.245, 10.005, 6.183], [4.142, 1.985, 24.658], [9.344, 0.331, 14.507], [10.566, 1.958, 21.096], [1.7, 1.984, 24.718], [9.804, 0.315, 16.332], [2.849, 3.734, 24.293], [9.35, 7.233, 22.704], [1.048, 8.669, 17.83], [0.261, 5.483, 23.194], [9.39, 8.989, 24.654], [3.19, 1.498, 16.651], [5.395, 0.404, 18.628], [4.582, 8.315, 15.97], [9.795, 3.085, 13.885], [1.346, 1.457, 14.321], [9.39, 1.988, 24.656], [6.948, 1.986, 24.711], [2.848, 0.234, 24.292], [6.629, 0.236, 22.893], [5.31, 5.433, 21.01], [8.095, 3.735, 24.285], [2.053, 1.088, 18.241], [1.7, 8.982, 24.717], [0.263, 1.985, 23.188], [9.352, 0.242, 22.7], [9.252, 3.397, 17.564], [10.163, 1.204, 12.894], [5.427, 9.234, 20.936], [2.811, 5.133, 19.585], [0.204, 5.552, 21.104], [2.849, 7.232, 24.294], [10.197, 5.317, 16.768], [9.675, 3.768, 20.616], [5.511, 5.486, 23.184], [6.625, 3.736, 22.894], [8.096, 7.235, 24.286], [9.59, 8.7, 16.951], [9.432, 7.021, 20.572], [4.102, 0.236, 22.706], [7.828, 4.892, 17.793], [6.949, 5.486, 24.71], [4.142, 8.988, 24.664], [6.634, 5.434, 19.454], [4.1, 7.24, 22.707], [1.505, 5.293, 18.03], [8.098, 0.236, 24.284], [1.377, 0.235, 22.902], [0.264, 8.983, 23.187], [9.36, 5.884, 13.999], [9.687, 0.299, 20.446], [7.743, 0.114, 20.094], [5.511, 1.985, 23.185], [5.357, 6.77, 18.364], [0.591, 2.136, 16.718], [0.254, 3.929, 18.903], [1.375, 3.736, 22.907], [1.702, 5.483, 24.724], [4.145, 5.486, 24.66], [7.969, 7.221, 19.136], [6.95, 8.986, 24.712], [1.844, 4.053, 14.362], [2.92, 2.232, 19.57], [9.347, 3.742, 22.701], [4.098, 3.74, 22.704], [9.39, 5.485, 24.665], [10.293, 8.946, 20.951], [1.377, 7.23, 22.905], [8.88, 6.785, 17.35], [5.511, 8.987, 23.188], [4.028, 3.743, 20.333], [8.444, 1.727, 16.838], [6.627, 7.237, 22.895], [7.456, 4.063, 15.061], [8.57, 4.345, 13.75], [8.215, 5.262, 20.7], [7.723, 4.124, 12.081], [10.572, 7.005, 18.848], [5.707, 2.741, 16.646], [1.522, 6.542, 14.419], [2.438, 9.7, 18.868], [3.478, 7.563, 20.255], [2.057, 7.098, 17.162], [8.55, 2.757, 19.36], [4.889, 5.474, 15.811], [5.484, 6.935, 16.545], [10.55, 0.284, 18.659], [1.273, -0.51, 16.381], [2.117, 2.692, 15.429], [5.469, 1.907, 21.001], [5.914, 2.007, 12.794], [5.959, 0.313, 20.246], [7.24, 7.169, 16.171], [3.178, 8.052, 12.938], [3.22, 10.018, 14.54], [2.383, 4.019, 16.839], [5.438, 3.86, 18.96]]}, "run_times": ["melt and quench of 2 cells with the learned potential PET-MAD, 64 runs (168 atoms): 2,217 to 6,016 s each on 4 vCPUs (AMD EPYC, Intel Xeon).", "r²SCAN relaxation, 128 runs (168 atoms): 144 to 1,282 s each on 16 vCPUs (AMD EPYC, Intel Xeon).", "HSE06 single point, 4 runs (168 atoms): 447 to 1,241 s each on 16 vCPUs (AMD EPYC, Intel Xeon)."]}